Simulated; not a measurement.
{"formula": "Mn5Al8", "space_group": "R3m", "property": "surface energy and work function", "of": {"face": "(0 2 -2 1)", "terminations": ["Mn, with 2 Al (out of 3 Al) at 0.20 Å, Mn at 0.40 Å and 2 Al at 0.77 Å beneath it as cut", "Al (out of 3 Al), with 2 Mn at 0.35 Å beneath it as cut"]}, "method": {"name": "r²SCAN on a slab", "program": "dft", "known_error": "In our r²SCAN tests on four faces of Fe and Ni, work functions were 0.25 to 1.0 eV too low, and Fe's mean surface energy matched measurement; other magnets' are untested."}, "notes": ["The slab was started in the crystal's magnetic order, and no other was tried at the face.", "The surface stress is rough: in our test on one face of a metal, it went from 0.8 to 1.9 N/m with the mesh and the thickness.", "The moments are sizes, for each element's outermost atoms, however deep those lie. Each is within a sphere whose radius is about 0.4 of its atom's shortest bond, so a change in that bond at the face changes the value by that alone.", "The cut isn't flat, but goes round some atoms.", "The slab's two sides differ, so its energy and stress are their means, and any pair of numbers is in the order of the terminations.", "The slab is bare and stoichiometric. A learned potential (PET-OMat) chose its cut and starting positions, from which r²SCAN relaxed it, with its middle held. A reconstruction may have been missed, and no other thickness was tried.", "The remaining notes are on the crystal's structure and ground state.", "A real form can lie above another if it is made at high pressure or temperature. DFT can also misrank two forms, as r²SCAN puts rutile above anatase, and hcp Co above bcc.", "r²SCAN can give a metal moments that are too large, or that the real one lacks, and can choose the wrong order.", "r²SCAN's large moments on Mn made several metals' volumes over 5% too large in our tests."], "caution": "The crystal's structure or ground state is in some doubt; see the notes after the results.", "values": {"mean_surface_energy_J_per_m2": 1.53, "work_function_eV": [4.19, 4.3], "mean_tensile_surface_stress_averaged_over_directions_N_per_m": 0.9, "outer_atoms_move_out_from_slab_middle_A": [{"Mn": -0.17}, {"Al": 0.21}], "moment_within_spheres_of_topmost_atoms_μB": [{"Mn": 3.84}, {"Mn": 3.88}], "their_moment_within_spheres_in_the_crystal_μB": [{"Mn": 2.64}, {"Mn": 3.24}]}, "structure": {"cell": {"a": 12.851, "c": 7.891}, "sites": [["Mn", "3a", 0, 0, 0], ["Mn", "9b", 0.0784, 0.9216, 0.77], ["Mn", "9b", 0.1162, 0.8838, 0.1019], ["Mn", "9b", 0.2153, 0.7847, 0.6256], ["Al", "3a", 0, 0, 0.536], ["Al", "9b", 0.1175, 0.8825, 0.4488], ["Al", "9b", 0.2152, 0.7848, 0.2704], ["Al", "9b", 0.2613, 0.7387, 0.9252], ["Al", "18c", 0.0009, 0.3766, 0.5301]], "relaxed_in": "r²SCAN", "starting_structure": "a calculated one from the Materials Project", "slab": {"atoms": 78, "thickness_A": 13.6, "surface_cell": {"a": 9.09, "b": 9.11, "gamma": 89.8}}}, "ground_state": {"method": "r²SCAN", "program": "dft", "energy_above_hull_meV_per_atom": 107, "magnetic_order": "ferrimagnetic"}, "notes_on_the_results": {"notes": ["The cut breaks 29.0 Al–Al (2.67 to 3.22 Å), 20.5 Mn–Al (2.56 to 2.72 Å) and 6.0 Mn–Mn (2.65 to 2.93 Å) bonds per nm², for the two new faces together.", "Another cut of this face gives 1.62 J/m², as the mean of its two sides.", "The remaining notes are on the crystal's structure and ground state.", "Another structure of this formula, one built by analogy with a form of Fe₅Al₈, in space group I-43m, lies 95 meV per atom below the crystal.", "A non-collinear magnetic order, of which none was calculated, is likely to be lower.", "In its magnetic order, a distortion strains the crystal by up to 0.8% and shifts atoms by up to 0.05 Å, which is averaged out in the structure that is given."]}, "run_times": {"this_property": ["The learned potential PET-OMat, first guess at the structure, which DFT may not use (26 atoms): 8 s on 4 vCPUs (Intel Xeon).", "The learned potential PET-OMat, screening and relaxations of candidate slabs, 4 runs: from 49 s (at most 96 atoms, 1 face) to 3.6 min (at most 183 atoms, 6 faces) on 16 vCPUs (AMD EPYC), summing to 8.1 min.", "r²SCAN relaxation in a fixed cell, 5 runs (spin-polarised, cell with vacuum): from 21 min (52 atoms, 25 k-points, 7 steps) to 60 min (78 atoms, 16 k-points, 6 steps) on 16 vCPUs (AMD EPYC), summing to 3.1 h.", "r²SCAN single point, 6 runs (spin-polarised): from 5.8 min (26 atoms, 539 k-points) to 15 min (52 atoms, 49 k-points, cell with vacuum) on 16 vCPUs (AMD EPYC), summing to 59 min.", "r²SCAN single point, 2 runs (78 atoms, 36 k-points, spin-polarised, cell with vacuum): 17 min each on 32 vCPUs (AMD EPYC).", "Together these used 86 vCPU-hours.", "These runs were for 5 cuts of its faces together."]}}